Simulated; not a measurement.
{"formula": "SrBi4Fe5O15", "space_group": "P1", "property": "relaxed structure and formation energy", "method": {"name": "r²SCAN+U (U = 2.5 eV on Fe)", "program": "dft", "known_error": "On oxides and halides with a U in our tests, it missed measured formation enthalpies by 0.03 eV per atom and volumes by 1% on average. Its competing phases and elements may have used any of our builds. Put on one zero, their energies agreed within 0.13 meV per atom in nine of ten, but about one magnetic run in fifty ended in another state."}, "notes": ["DFT took every step of the relaxation. No distortion of lower symmetry was looked for, except any that an order of spins or orbitals brings, so the crystal may be unstable against one.", "The values with spin–orbit coupling rest on a further run, with no atom moved and the spins started along c. All the others leave it out. In our tests on four compounds of Pb, formation energies lay 0.12 eV per atom below measured enthalpies on average without the coupling, and 0.03 below with it.", "The hull is built from a list of measured and predicted phases of these elements, in the same method. Most of those were relaxed by a learned potential and then loosely by DFT, which in a few left the potential's cell as it was.", "The energies of the metals with a U, and of O₂, F₂ and Cl₂, each have a shift that is fitted to measured formation enthalpies.", "A label such as Bi1 counts that element's sites, in the structure's order.", "The formation energy is relative to fcc Sr (ferromagnetic in r²SCAN, unlike the real metal; the moments lower that metal by about 8 meV per Sr atom), rhombohedral Bi, Fe's fitted energy and O₂'s fitted energy.", "In our tests on oxides, the gap in r²SCAN with a U missed measured ones by 0.5 eV on average, and was about as often too wide as too narrow.", "r²SCAN+U can choose the wrong magnetic order, or give one to a crystal that really has none."], "caution": "Some of these results are doubtful; see the notes after them.", "values": {"formation_energy_eV_per_atom": -1.647, "energy_above_hull_meV_per_atom": 37, "band_gap_eV": 0.39, "density_g_per_cm3": 7.23, "volume_Å3_per_atom": 13.26, "magnetic_order": "ferrimagnetic", "kind_of_order_is_decided_in_this_method": true, "net_moment_μB_per_formula_unit": 4.0, "formation_energy_with_spin_orbit_eV_per_atom": -1.573, "band_gap_with_spin_orbit_eV": 0.37, "dimensions_of_bonding": 3, "is_polar": true, "nearest_neighbours_Å": {"Fe–O": 1.84, "Bi–O": 2.17, "Sr–O": 2.54}, "neighbours": {"Sr": "9 O (8 at 2.54 to 2.76 and 1 at 3.28 Å) [1 more O at 3.45 Å]", "Bi1 and Bi4": "7 O at 2.20 to 3.01 Å [1 more O at 3.27 to 3.33 Å]", "Bi2": "6 O at 2.18 to 2.67 Å [1 more O at 3.16 Å]", "Bi3": "7 O (5 at 2.17 to 2.46 and 2 at 2.96 to 3.02 Å) [1 more O at 3.26 Å]", "Fe1, Fe2, Fe4 and Fe5": "5 O at 1.84 to 2.04 Å [FeO₅ square pyramid]", "Fe3": "5 O (2 at 1.88, 2 at 1.89 and 1 at 1.92 Å) [FeO₅ square pyramid]", "O1 and O13": "1 Fe at 1.84 to 1.85 Å, 2 Bi (1 at 2.28 to 2.36 and 1 at 3.01 Å) and 1 Sr at 2.61 to 2.62 Å", "O2 and O15": "2 Fe at 1.95 to 2.04 Å and 2 Bi (1 at 2.17 to 2.21 and 1 at 2.49 to 2.72 Å)", "O3": "2 Fe at 1.96 and 1.99 Å (149° apart), 2 Bi at 2.24 and 2.67 Å and 1 Sr at 3.28 Å", "O4": "1 Fe at 1.86 Å and 2 Bi at 2.38 and 2.51 Å", "O5, O6 and O14": "2 Fe at 1.88 to 2.03 Å, 1 Bi at 2.22 to 2.44 Å and 1 Sr at 2.54 to 2.62 Å", "O7, O9 and O11": "2 Fe at 1.95 to 2.02 Å and 2 Bi at 2.20 to 2.52 Å", "O8": "1 Fe at 1.84 Å, 2 Bi at 2.47 and 3.02 Å and 2 Sr at 2.71 and 2.76 Å", "O10": "1 Fe at 1.89 Å and 3 Bi (1 at 2.27, 1 at 2.72 and 1 at 2.96 Å)", "O12": "2 Fe at 1.92 and 2.01 Å, 1 Bi at 2.18 Å and 1 Sr at 2.62 Å"}, "shortest_distances_of_other_pairs_Å": {"Bi–Fe": 3.18, "Sr–Fe": 3.39, "Sr–Bi": 3.58, "Fe–Fe": 3.67, "Bi–Bi": 3.67}, "lowest_mixture_of_other_formulas": [{"formula": "Fe2O3", "space_group": "R-3c", "share_of_atoms": 0.45, "formation_energy_eV_per_atom": -1.703, "structure_is_from": "the Materials Project"}, {"formula": "Bi2O3", "space_group": "P2_1/c", "share_of_atoms": 0.35, "formation_energy_eV_per_atom": -1.373, "structure_is_from": "the Materials Project"}, {"formula": "Sr2BiFeO6", "space_group": "P2_1/c", "share_of_atoms": 0.2, "formation_energy_eV_per_atom": -2.186, "structure_is_from": "Alexandria"}], "energy_above_that_mixture_meV_per_atom": 37}, "structure": {"cell": {"a": 5.346, "b": 7.036, "c": 9.986, "alpha": 113.95, "beta": 102.93, "gamma": 91.6}, "sites": [["Sr", "1a", 0.0057, -0.0076, 0.0233], ["Bi", "1a", 0.2543, 0.798, 0.4465], ["Bi", "1a", 0.452, 0.5977, 0.8583], ["Bi", "1a", 0.6413, 0.3804, 0.2525], ["Bi", "1a", 0.8501, 0.1722, 0.646], ["Fe", "1a", 0.181, 0.287, 0.4118], ["Fe", "1a", 0.3929, 0.0927, 0.8195], ["Fe", "1a", 0.5696, 0.9025, 0.2094], ["Fe", "1a", 0.7805, 0.6878, 0.6175], ["Fe", "1a", 0.9852, 0.4941, 1.0217], ["O", "1a", 0.0187, 0.3988, 0.1704], ["O", "1a", 0.0593, 0.9148, 0.6669], ["O", "1a", 0.1462, 0.302, 0.87], ["O", "1a", 0.2263, 0.1839, 0.5588], ["O", "1a", 0.2712, 0.7133, 0.0786], ["O", "1a", 0.3691, 0.123, 0.2647], ["O", "1a", 0.4468, 0.5268, 0.4688], ["O", "1a", 0.4744, -0.0159, 0.9614], ["O", "1a", 0.5606, 0.9238, 0.6603], ["O", "1a", 0.6236, 0.8388, 0.3798], ["O", "1a", 0.657, 0.3255, 0.8697], ["O", "1a", 0.7485, 0.7151, 0.0731], ["O", "1a", 0.8219, 0.636, 0.7882], ["O", "1a", 0.8452, 0.1138, 0.2631], ["O", "1a", 0.9403, 0.5027, 0.4647]], "relaxed_in": "r²SCAN+U (U = 2.5 eV on Fe)", "before_relaxation": {"source": "a calculated one from the Materials Project", "space_group": "P1", "cell": {"a": 5.76, "b": 6.916, "c": 8.885, "alpha": 104.84, "beta": 107.42, "gamma": 91.1}, "sites": [["Sr", "1a", 0, 0, 0], ["Bi", "1a", 0.2734, 0.7954, 0.4134], ["Bi", "1a", 0.4654, 0.5855, 0.8265], ["Bi", "1a", 0.6658, 0.3878, 0.2195], ["Bi", "1a", 0.8687, 0.189, 0.6088], ["Fe", "1a", 0.1893, 0.2988, 0.3856], ["Fe", "1a", 0.3811, 0.1, 0.7932], ["Fe", "1a", 0.5653, 0.9068, 0.1838], ["Fe", "1a", 0.7822, 0.7029, 0.589], ["Fe", "1a", 0.9909, 0.5101, 0.9917], ["O", "1a", 0.0298, 0.3993, 0.1797], ["O", "1a", 0.044, 0.9247, 0.6791], ["O", "1a", 0.135, 0.2994, 0.8653], ["O", "1a", 0.2396, 0.2101, 0.5853], ["O", "1a", 0.2596, 0.7128, 0.0807], ["O", "1a", 0.356, 0.102, 0.2778], ["O", "1a", 0.4428, 0.5259, 0.4749], ["O", "1a", 0.473, 0.0067, 0.9836], ["O", "1a", 0.5425, 0.9069, 0.6647], ["O", "1a", 0.6404, 0.8068, 0.3813], ["O", "1a", 0.6472, 0.3209, 0.8806], ["O", "1a", 0.7453, 0.704, 0.0716], ["O", "1a", 0.8306, 0.6132, 0.7858], ["O", "1a", 0.8466, 0.12, 0.2809], ["O", "1a", 0.9376, 0.4975, 0.4696]]}}, "notes_on_the_results": {"notes": ["The crystal's relaxation moved far from the starting structure.", "Through its 9 O, Sr shares faces with 2 Bi, edges with 2 Bi and 6 Fe, and corners with 2 Sr, 4 Bi and 2 Fe. Through its 6 to 7 O, each Bi shares a face with 0 to 1 Sr, edges with 0 to 1 Sr, 1 to 4 Bi and 4 Fe, and corners with 0 to 2 Sr, 0 to 2 Bi and 2 to 3 Fe. Through its 5 O, each Fe shares edges with 0 to 2 Sr and 2 to 4 Bi, and corners with 0 to 1 Sr, 2 to 3 Bi and 4 Fe (Fe–O–Fe 139 to 155°).", "Started from a learned potential's guess instead, DFT ends with 24 of the 25 atoms over 0.15 Å from the places that are given, by up to 0.55 Å for O, in a cell that is strained by up to 21%, and with other spins. That is 58 meV higher for all 25 atoms together, though on another k-mesh.", "No other structure of this formula was found to lie lower.", "Occupations of the d shells' natural orbitals, out of 1 for each spin, with U = 2.5 eV on Fe: Fe1, majority 1.00, 0.99 × 3, 0.98 and minority 0.25, 0.23, 0.15, 0.14, 0.08; Fe2, majority 1.00, 0.99 × 4 and minority 0.25, 0.24, 0.16 × 2, 0.08; Fe3, majority 0.99 × 4, 0.77 and minority 0.33, 0.29, 0.17, 0.16, 0.13; Fe4, majority 1.00, 0.99 × 4 and minority 0.25, 0.22, 0.16, 0.15, 0.08. Other sites are left out.", "The electrons with a U may settle in several states, and this is the lowest that a search found in this cell.", "Whether the band gap is direct is left open, since the calculated cell is nearly 5 copies of a smaller one, whose bands it folds together.", "Spin–orbit coupling changes the gap by at most a third, and on average narrows the direct gaps by under a third of the least one, so the bands are taken not to be inverted by it."]}, "run_times": {"relaxation_and_ground_state": ["The learned potential PET-OMat, first guess at the structure, which DFT may not use (25 atoms): 11 s on 4 vCPUs (Intel Xeon).", "r²SCAN+U single point, 126 runs: from 11 s (25 atoms, 20 k-points, spin-polarised, light settings) to 2.7 min (25 atoms, 300 k-points, spin-polarised) on 16 vCPUs (AMD EPYC), summing to 1.7 h.", "r²SCAN+U search for the lowest filling of the orbitals, 3 runs (25 atoms, 12 k-points, spin-polarised, light settings): 35 s to 3.0 min each on 4 vCPUs (AMD EPYC), summing to 6.3 min.", "r²SCAN+U relaxation, 16 runs (spin-polarised): from 67 s (25 atoms, 48 k-points, 7 steps) to 7.5 min (50 atoms, 80 k-points, 18 steps) on 16 vCPUs (AMD EPYC), summing to 62 min.", "r²SCAN+U single point with band energies, 4 runs (25 atoms, spin-polarised): from 36 s (40 k-points, bands at 20 k-points) to 2.5 min (144 k-points, bands at 215 k-points) on 16 vCPUs (AMD EPYC), summing to 5.7 min.", "r²SCAN+U+SOC single point with band energies, 2 runs (25 atoms, 40 k-points): 1.8 min (bands at 20 k-points) and 2.3 min (with a search for the band edges over many further k-points) on 16 vCPUs (AMD EPYC).", "Together these used 47 vCPU-hours."]}}